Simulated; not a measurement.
{"formula": "Pb3Zr2TiO9", "space_group": "P3m1", "property": "Raman spectrum", "method": {"name": "harmonic modes at Γ, from force constants, Born charges and Raman tensors by perturbation theory in r²SCAN, with Placzek's formula for a powder's areas at 532 nm and 300 K, off resonance", "program": "The DFT code, with our own scripts for the modes, their symmetries and their areas", "known_error": "In our tests on 40 insulators, half of 110 measured Raman lines were met within 1.4%, and nine in ten within 7%; the line of largest area was the one that is measured strongest in 8 of 10 crystals (whose spectra we took from memory), and no efficiency was set against a measured one."}, "notes": ["Strongest means of largest area. Widths aren't calculated, and a narrow line may stand taller.", "Only a few kinds of bond are examined in naming a mode's motion, so it may also stretch others.", "Polar modes are given at their transverse frequencies, with only the Raman area that is scattered within about 15 cm⁻¹ of those. Their longitudinal and oblique waves scatter at other frequencies, and are left out of the lines, the total and the shares.", "The vibrations are calculated without spin–orbit coupling, which can shift them with such heavy atoms.", "Stability away from Γ wasn't calculated.", "The remaining notes are on the crystal's structure and ground state.", "In a wide-gap oxide of Ti, V, Nb, Ta, Mo or W, the gap in r²SCAN is typically 0 to 15% below the measured edge of absorption, by our tests.", "With spin–orbit coupling a gap in r²SCAN is usually too narrow, so it needn't be nearer the real one than the gap without."], "caution": "Some of these results are doubtful; see the notes after them.", "values": {"lines_allowed_by_symmetry": 25, "strongest_line_cm-1": 142, "strongest_line_percent_of_area": 16, "strongest_line_efficiency_1e-9_per_cm_per_sr": 310, "total_efficiency_1e-9_per_cm_per_sr": 1900, "lines": [{"frequency_cm-1": 31, "symmetry": "E", "area_percent_of_strongest": null, "kinetic_energy_and_motion": "Pb 92%"}, {"frequency_cm-1": 41, "symmetry": "E", "area_percent_of_strongest": null, "kinetic_energy_and_motion": "Pb 90%"}, {"frequency_cm-1": 77, "symmetry": "E", "area_percent_of_strongest": 90, "kinetic_energy_and_motion": "O 46%, Pb 40%"}, {"frequency_cm-1": 82, "symmetry": "A1", "area_percent_of_strongest": 2, "kinetic_energy_and_motion": "Pb 93%"}, {"frequency_cm-1": 89, "symmetry": "A1", "area_percent_of_strongest": 5, "kinetic_energy_and_motion": "Pb 95%"}, {"frequency_cm-1": 142, "symmetry": "A1", "area_percent_of_strongest": 100, "kinetic_energy_and_motion": "Pb 38%, Zr 35%, O 20%"}, {"frequency_cm-1": 164, "symmetry": "E", "area_percent_of_strongest": 3, "kinetic_energy_and_motion": "O 88%"}, {"frequency_cm-1": 169, "symmetry": "E", "area_percent_of_strongest": 1, "kinetic_energy_and_motion": "O 88%"}, {"frequency_cm-1": 205, "symmetry": "E", "area_percent_of_strongest": 28, "kinetic_energy_and_motion": "Zr 59%, O 35%"}, {"frequency_cm-1": 244, "symmetry": "E", "area_percent_of_strongest": 36, "kinetic_energy_and_motion": "Zr 74%, O 21%"}, {"frequency_cm-1": 249, "symmetry": "A1", "area_percent_of_strongest": 83, "kinetic_energy_and_motion": "Zr 50%, O 48%"}, {"frequency_cm-1": 260, "symmetry": "A1", "area_percent_of_strongest": 6, "kinetic_energy_and_motion": "Zr 74%, O 19%"}, {"frequency_cm-1": 280, "symmetry": "E", "area_percent_of_strongest": 83, "kinetic_energy_and_motion": "O 81%, Ti 18%"}, {"frequency_cm-1": 293, "symmetry": "E", "area_percent_of_strongest": 12, "kinetic_energy_and_motion": "O 63%, Ti 32%"}, {"frequency_cm-1": 302, "symmetry": "A1", "area_percent_of_strongest": 37, "kinetic_energy_and_motion": "Ti 63%, O 33%"}, {"frequency_cm-1": 326, "symmetry": "E", "area_percent_of_strongest": 5, "kinetic_energy_and_motion": "O 85%"}, {"frequency_cm-1": 353, "symmetry": "E", "area_percent_of_strongest": 8, "kinetic_energy_and_motion": "O 91%"}, {"frequency_cm-1": 426, "symmetry": "A1", "area_percent_of_strongest": "<1", "kinetic_energy_and_motion": "O 90%"}, {"frequency_cm-1": 431, "symmetry": "A1", "area_percent_of_strongest": 7, "kinetic_energy_and_motion": "O 81%"}, {"frequency_cm-1": 487, "symmetry": "E", "area_percent_of_strongest": 17, "kinetic_energy_and_motion": "O 96%; stretches Zr–O and Ti–O"}, {"frequency_cm-1": 523, "symmetry": "E", "area_percent_of_strongest": 7, "kinetic_energy_and_motion": "O 85%; stretches Zr–O and Ti–O"}, {"frequency_cm-1": 557, "symmetry": "A1", "area_percent_of_strongest": 53, "kinetic_energy_and_motion": "O 98%; stretches Zr–O"}, {"frequency_cm-1": 558, "symmetry": "E", "area_percent_of_strongest": 28, "kinetic_energy_and_motion": "O 94%; stretches Zr–O"}, {"frequency_cm-1": 767, "symmetry": "A1", "area_percent_of_strongest": 4, "kinetic_energy_and_motion": "O 98%; stretches Zr–O and Ti–O"}, {"frequency_cm-1": 793, "symmetry": "A1", "area_percent_of_strongest": "<1", "kinetic_energy_and_motion": "O 97%; stretches Zr–O"}], "optical_modes_by_where_symmetry_allows_them": {"Raman and infrared": "11A1 + 14E", "neither Raman nor infrared": "3A2"}, "mean_electronic_permittivity": 5.87}, "structure": {"cell": {"a": 5.787, "c": 7.201}, "sites": [["Pb", "1a", 0, 0, 0], ["Pb", "1b", "1/3", "2/3", 0.3345], ["Pb", "1c", "2/3", "1/3", 0.6543], ["Zr", "1a", 0, 0, 0.535], ["Zr", "1b", "1/3", "2/3", 0.88], ["Ti", "1c", "2/3", "1/3", 0.2056], ["O", "3d", 0.1593, 0.8407, 0.7409], ["O", "3d", 0.4997, 0.5003, 0.0823], ["O", "3d", 0.8225, 0.1775, 0.3996]], "relaxed_in": "r²SCAN", "starting_structure": "a calculated one from the Materials Project"}, "ground_state": {"method": "r²SCAN", "program": "dft", "energy_above_hull_meV_per_atom": 36, "magnetic_order": "none"}, "notes_on_the_results": {"notes": ["Its lines under 50 cm⁻¹ aren't counted among the strongest, in the shares or in the efficiencies. They lie close to the laser's own line, and their areas go nearly as the inverse square of an unsure frequency. As calculated, and in percent of the strongest line above 50 cm⁻¹, those areas are 27 at 31 and 45 at 41 cm⁻¹.", "The line at 77 cm⁻¹ is 90% as strong as the strongest, so a small error could make them change places.", "In the vibration at 142 cm⁻¹, with the largest move of an atom taken as 0.1 Å, the first-order changes of length include +0.09 to +0.10 Å for Pb–O (2.41 to 2.47 Å long, and changing most at 2.46).", "For the three strongest lines above 50 cm⁻¹, the sites with at least 15% of the kinetic energy are: Zr1 (19%), Zr2 (16%) and Pb2 (16%) in the A1 line at 142 cm⁻¹; Pb3 (32%), O2 (20%) and O1 (18%) in the E line at 77 cm⁻¹; O1 (44%), O3 (23%) and Ti (18%) in the E line at 280 cm⁻¹. An element's sites are numbered in the structure's order.", "The remaining notes are on the crystal's structure and ground state.", "Another structure of this formula, one from the Materials Project in space group Cm, lies 9 meV per atom below the crystal."]}, "run_times": {"this_property": ["r²SCAN DFPT Γ-point phonons, permittivity and Born charges with their ground state (15 atoms, 4×4×4 k-mesh, further k-points of its own for the field's response): 24 s on 16 vCPUs (AMD EPYC 9R45).", "r²SCAN DFPT Γ-point phonons with their ground state (15 atoms, 240 k-points): 3.0 min on 4 vCPUs (AMD EPYC).", "r²SCAN DFPT Raman tensors and χ⁽²⁾ with their ground state (15 atoms, 3×3×3 k-mesh, 180-point k-mesh for the density and further k-points of its own for the field's response): 70 s on 16 vCPUs (AMD EPYC).", "Together these used 37 vCPU-minutes."]}}